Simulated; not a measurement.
{"formula": "Na2GaTiCl6", "space_group": "P1", "property": "refractive index and optical absorption", "method": {"name": "r²SCAN+U+rVV10 by independent particles, moved to HSE06's gap, without excitons, local fields, phonons or spin–orbit coupling", "program": "dft", "known_error": "We have no test on magnets, and in our tests on 54 other crystals with direct gaps over 1.2 eV, it missed the refractive index measured below the gap by 3% on average."}, "notes": ["In a magnet one shift for all transitions is crude, and those within an ion's own shell, which colour many such crystals, are missing.", "HSE06 can hold up moments and open a false gap in a compound that is really a metal, as many with one d electron or a mixed valence are.", "The onsets share the error of HSE06's gap. In our tests on 44 magnetic insulators of 3d metals, HSE06 missed the measured gap, mostly an edge of absorption, by 0.7 eV on average, and was usually too wide.", "Coordinates of k are in the reciprocal axes of the conventional cell.", "The remaining notes are on the crystal's structure and ground state.", "In our tests on five chlorides and bromides, the gap in r²SCAN with a U was up to 1.5 eV too narrow.", "r²SCAN+U+rVV10 can choose the wrong magnetic order, or give one to a crystal that really has none.", "A U can give moments to a compound with one d electron that really has none, as it does the metal SrVO₃, and VO₂, whose ions really pair.", "With a U, an order of the d orbitals can distort a crystal far more than it really does."], "caution": "The crystal's structure or ground state is in some doubt; see the notes after the results.", "values": {"refractive_index_at_long_wavelengths": 1.85, "electronic_permittivity": 3.41, "refractive_index_at_589_nm": 1.92, "refractive_index_at_589_nm_by_polarisation": {"nearly perpendicular to the bc plane": 1.89, "at 36° from c": 1.93, "at 37° from b": 1.94}, "birefringence_at_long_wavelengths": 0.027, "birefringence_at_589_nm": 0.045, "abbe_number": null, "onset_of_direct_absorption_at_1_per_μm_eV": 2.6, "onset_above_band_gap_eV": 0.22, "onset_of_direct_absorption_at_10_per_μm_eV": 3.89, "direct_absorption_at_589_nm_per_μm": 0, "efficiency_of_an_ideal_solar_cell_0.5_μm_thick_by_direct_absorption_percent": 7.8}, "structure": {"cell": {"a": 6.77, "b": 6.792, "c": 7.338, "alpha": 90.21, "beta": 117.41, "gamma": 119.61}, "sites": [["Na", "1a", 0, 0, 0], ["Na", "1a", 0.0382, 0.522, 0.5559], ["Ga", "1a", 0.4266, 0.712, 0.1377], ["Ti", "1a", 0.3919, 0.1969, 0.5846], ["Cl", "1a", 0.2136, 0.3937, 0.3394], ["Cl", "1a", 0.2406, 0.2771, 0.8004], ["Cl", "1a", 0.5214, 0.1317, 0.3396], ["Cl", "1a", 0.5239, 0.9673, 0.7996], ["Cl", "1a", 0.8368, 0.5644, 0.7975], ["Cl", "1a", 0.9466, 0.8217, 0.3384]], "relaxed_in": "r²SCAN+U+rVV10 (U = 1.4 eV on Ti)", "starting_structure": "a calculated one from the Alexandria database"}, "ground_state": {"method": "r²SCAN+U+rVV10", "program": "dft", "energy_above_hull_meV_per_atom": 72, "magnetic_order": "ferromagnetic", "kind_of_order_is_decided_in_this_method": false}, "notes_on_the_results": {"notes": ["Every transition is moved up by 0.93 eV, which makes the least direct gap 2.52 eV, as in HSE06. The band gap in HSE06 is 2.38 eV, and without phonons nothing is absorbed between the two.", "The transition across r²SCAN+U+rVV10's least direct gap, at the zone-boundary point k = (0.5, 0, 0), is forbidden or nearly so: its Kane energy 2|p|²/m is under 0.01 eV. No transition at that point up to 3.0 eV higher has a mean Kane energy of 1 eV.", "Some polarisation reaches 1 per μm at 2.55 eV, and at 2.69 eV all of them do, a spread of 0.15 eV. The first polarisation lies at 26° from c and the last nearly perpendicular to the bc plane, 80° apart.", "Up to 10 eV, the mean ε₂, smoothed by 0.1 eV, has 6 peaks, of which the lowest in energy and the most prominent are 0.26 at 2.8 eV, 2.7 at 5.1 eV, 3.9 at 6.4 eV and 3.4 at 7.9 eV.", "The mean index rises by 0.0998 from 656 to 486 nm, for an Abbe number of 9.2, which doesn't count, since the crystal absorbs at or near those wavelengths.", "Sunlight (AM1.5G) offers 7.8 mA/cm² above the band gap of 2.38 eV, of which a film 500 nm thick on a mirror, with no reflection at its front, absorbs 4.1 by direct transitions. With only the radiative loss of a perfect absorber with that gap, a film's efficiency would be 7.8%.", "The remaining notes are on the crystal's structure and ground state.", "The crystal's structure is within 0.1 Å of space group R3.", "The crystal's relaxation began in space group R3 with 10 atoms in the primitive cell, and didn't keep that symmetry.", "The magnetic order is undecided, since the lowest states are too close to rank with confidence.", "The gap depends on the order: in r²SCAN+U+rVV10 and on the same k-points, another state, with opposed spins and no net moment, has a gap that is 0.19 eV wider."]}, "run_times": {"this_property": ["HSE06 single point with band energies (10 atoms, 3×3×3 k-mesh, bands at 7 k-points, spin-polarised): 66 s on 16 vCPUs (Intel Xeon).", "r²SCAN+U+rVV10 single point with independent-particle optics (10 atoms, 180 k-points, 94 bands, k·p interpolation between the k-points, spin-polarised): 46 s on 16 vCPUs (AMD EPYC).", "r²SCAN+U+rVV10 single point with independent-particle optics (10 atoms, 180 k-points, 1 k-point for the optics, 23 empty bands, spin-polarised): 2.3 min on 16 vCPUs (Intel Xeon).", "Together these used 66 vCPU-minutes."]}}